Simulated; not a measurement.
{"formula": "InAs", "space_group": "F-43m", "property": "point defect", "of": {"defect": "Br on As's site"}, "method": {"name": "DD-RSH-CAM supercell at one k-point, with the atoms relaxed from where r²SCAN+rVV10 left them after a search in PBEsol, and corrected for its size, with r²SCAN+rVV10's changes of energy in a larger supercell of 128 atoms", "program": "VASP 6.6.1, with our DFT code for the band gap and the permittivities, and pydefect 0.10.1 for the correction", "known_error": "This sort of defect wasn't checked systematically, but donors' levels deeper than 0.1 eV were 0.4 eV from measured ones on average, and anion vacancies' 0.2 eV; those tests had no larger supercell and no relaxation in the hybrid. This method failed a later check on impurities in Ge, which was that check's only host with a gap under 1 eV. It missed 3 of 7 measured levels, and we allowed at most a fifth. With each missed one put at a band edge, it was off by 30% of the gap on average, and a guess of mid-gap by 38%. That leaves out 23 more, which it hadn't settled or hadn't been run for."}, "notes": ["Those differ slightly, which adds to the error of any difference between the runs, and can by itself fail a check.", "Charges from +2 to −4 were calculated, in a supercell of 54 atoms whose images lie 12.9 Å apart. There, at one mean-value k-point, away from Γ, VASP relaxed 26 defect structures with PBEsol, and then, with r²SCAN+rVV10, the best at each charge that the defect held. A relaxation stops, often at its first step in the second functional, once it is predicted to gain under 4 meV more in the first or 8 meV in the second, and that gain is counted. One that runs out of steps may have up to 50 meV left. The size correction (after Kumagai and Oba) uses a static permittivity of 14.9, from our DFT code's perturbation theory with r²SCAN. That functional gives this crystal a direct gap of only 0.15 eV, so the permittivity is a rough one, from a coarse k-mesh that avoids the points of high symmetry.", "A shallow level's depth isn't the hybrid's own, since the model takes its mass and permittivity from the study in r²SCAN."], "caution": "Some of these results are doubtful; see the notes after them.", "values": {"host_band_gap_eV": 0.47, "stable_charges": [2, 1, 0], "transition_levels": [{"charges": "+2/+1", "above_valence_band_eV": 0.46, "below_conduction_band_eV": 0.01, "kind": "shallow donor"}, {"charges": "+1/0", "above_valence_band_eV": 0.47, "below_conduction_band_eV": 0.0, "kind": "shallow donor"}]}, "structure": {"cell": {"a": 6.082}, "sites": [["In", "4a", 0, 0, 0], ["As", "4c", 0.25, 0.25, 0.25]], "relaxed_in": "r²SCAN+rVV10", "starting_structure": "a measured one from the Crystallography Open Database"}, "ground_state": {"method": "r²SCAN+rVV10", "program": "our DFT code", "energy_above_hull_meV_per_atom": 0, "magnetic_order": "none"}, "notes_on_the_results": {"notes": ["VASP then relaxed the perfect cell and seven of the defect's structures in DD-RSH-CAM, on the same lattice but without dispersion forces. The perfect cell's atoms hardly moved. The valence-band top is the perfect cell's highest level, moved by r²SCAN's step from its k-point to the true top, and the gap of 0.5 eV is DD-RSH-CAM's by our DFT code. DD-RSH-CAM's share of exact exchange falls from 100% at short range to 7% at long range, which is the inverse of the crystal's electronic permittivity, and is half way between at 0.4 Å.", "With r²SCAN+rVV10, VASP also relaxed the states that are stable or nearly so in a larger supercell, of 128 atoms whose images lie 17.2 Å apart, and corrected them likewise. That changed their energies by −0.02 eV at +2. DD-RSH-CAM wasn't run in that cell, and its energies at those charges are given the same changes.", "As the Fermi level rises through the gap, the defect's charge goes from +2 to +1, then 0. (+2/+1) is shallow: no deeper state of its electron was found, and a hydrogen-like model with a calculated band mass of 0.046 free-electron masses binds it by roughly 0.011 eV. (+1/0) is shallow: no deeper state of its electron was found, and a hydrogen-like model with a calculated band mass of 0.046 free-electron masses binds it by under 0.01 eV. No negative state was found to be stable in the gap.", "Counting from the valence-band top, the study from r²SCAN+rVV10's energies, in HSE06's gap of 0.4 eV, has (+2/+1) shallow, about 0.011 eV from the conduction-band bottom by a hydrogen-like model; (+1/0) shallow, under 0.01 eV from the conduction-band bottom by a hydrogen-like model.", "At a charge of +2, it has 4 In at 2.90 to 3.03 Å, where As had 4 In at 2.63 Å.", "The defect's own relaxation in DD-RSH-CAM gained 0.01 eV at +2, 0.01 eV at +1, 0.01 eV at 0, 0.01 eV at −1, 0.01 eV at −2, 0.01 eV at −3 and 0.02 eV at −4.", "At a charge of −4 at least one starting structure didn't settle, or rearranged the whole cell, and is left out.", "With so narrow a gap in r²SCAN the bands are far from parabolic, so the band mass is rough, and so is a shallow level's depth. Only the nearest neighbours are listed, so longer bonds may be left out.", "The functionals r²SCAN+rVV10, HSE06 and DD-RSH-CAM agree that this defect can turn positive (a donor level), and that it is stable at a charge of +2, +1 and 0. A level counts here however deep it is, and needn't dope the crystal. Of the levels that can be compared, (+2/+1) differs most: r²SCAN+rVV10, HSE06 and DD-RSH-CAM make it shallow by the same hydrogen-like model, and differ by 3% of the gap. These results aren't independent: each hybrid starts from r²SCAN+rVV10's structures and spins and tries no other charge, and r²SCAN+rVV10 takes HSE06's band edges.", "The remaining notes are on the crystal's structure and ground state.", "In r²SCAN+rVV10, a gap as narrow as this crystal's is often half the real one, or less."]}, "run_times": {"this_property": ["Our DFT code, r²SCAN DFPT permittivity and Born charges with their ground state (2 atoms, 9×9×9 k-mesh, 14×14×14 k-mesh for the density and further k-points of its own for the field's response): 18 s on 4 vCPUs (Intel Xeon).", "Our DFT code, RPA@r²SCAN dielectric matrix at one q-point with its ground state (2 atoms, 2×2×2 k-mesh, 505 empty bands, 150 eV screening cutoff): 3 s on 4 vCPUs (Intel Xeon).", "Our DFT code, DD-RSH-CAM single point (2 atoms, 7×7×7 k-mesh): 9 s on 16 vCPUs (Intel Xeon).", "Our DFT code, DD-RSH-CAM's screened stand-in single point with band energies, 2 runs (2 atoms, 7×7×7 k-mesh): 13 s (bands at 1 k-point) and 17 s (bands at 2 k-points) on 16 vCPUs (Intel Xeon).", "Our DFT code, r²SCAN single point, 2 runs (2 atoms): 2 s (6×6×6 k-mesh) and 6 s (9×9×9 k-mesh) on 4 vCPUs (AMD EPYC 9R45).", "Our DFT code, r²SCAN single point with band energies, 4 runs (2 atoms, 7×7×7 k-mesh): from 3 s (bands at 2 k-points) to 5 s (bands at 4 k-points) on 4 vCPUs, summing to 16 s.", "Our DFT code, HSE06 single point with band energies, 2 runs (2 atoms, 7×7×7 k-mesh): 5 s (bands at 1 k-point) and 17 s (bands at 2 k-points) on 16 vCPUs (AMD EPYC).", "Our DFT code, r²SCAN DFPT permittivity and Born charges with their ground state (2 atoms, 5×5×5 k-mesh): 16 s on 4 vCPUs (Intel Xeon Platinum 8488C).", "Our DFT code, r²SCAN DFPT Γ-point phonons with their ground state (2 atoms, 5×5×5 k-mesh): 31 s on 4 vCPUs (Intel Xeon Platinum 8259CL).", "pydefect, finite-size charge corrections, 36 runs: 2 to 3 s each on 4 vCPUs (AMD EPYC), summing to 87 s.", "Its runs, timed or not, include those on the perfect crystal, and the semilocal search for the defect's structures."]}}